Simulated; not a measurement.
{"formula": "HfFe4Sn", "space_group": "F-43m", "property": "relaxed structure and formation energy", "method": {"name": "r²SCAN", "program": "dft", "known_error": "On magnetic metals in our tests, it missed measured formation enthalpies by 0.08 eV per atom and volumes by 2% on average. Its competing phases and elements may have used any of our builds. Put on one zero, their energies agreed within 0.13 meV per atom in nine of ten, but about one magnetic run in fifty ended in another state."}, "notes": ["A learned potential took the relaxation's first steps, and DFT finished it. No distortion of lower symmetry was looked for, except any that an order of spins or orbitals brings, so the crystal may be unstable against one.", "The values with spin–orbit coupling rest on a further run, with no atom moved and the spins started along c. All the others leave it out.", "The hull is built from a list of measured and predicted phases of these elements, in the same method. Most of those were relaxed by a learned potential and then loosely by DFT, which in a few left the potential's cell as it was.", "In our tests the cohesive energies of 22 transition metals missed by 0.4 eV per atom on average, and a compound carries its elements' errors in proportion.", "The states at the Fermi level are averaged over about 0.1 eV.", "Our list of phases has no other structure of this formula, so none was compared.", "r²SCAN puts the magnetic metals Cr, Fe and Co too low in energy beside many of their compounds, so one that has been made can seem unstable, most of all where that element is among its competing phases. In our tests, the formation energies of CoSb, Co₂P, Zr₂Co, HfCo₂, FeGe, FeSi and Cr₃Si lay about 0.1 to 0.2 eV per atom above measured ones, but those of Pt's alloys with Cr or Fe (CrPt₃, FePt, FePt₃ and Fe₃Pt) lay about as far below. r²SCAN puts grey tin, the reference for Sn, about 0.1 eV per atom too far below white tin, the metal (against the real difference in Mehl et al., arXiv:2010.07168). So a metal's formation energy can be about 0.1 eV too high for each Sn atom, as our fit to measured intermetallics also finds, with a wide scatter. That changes its energy above the hull only where elemental Sn is a competing phase.", "r²SCAN can give a metal moments that are too large, or that the real one lacks, and can choose the wrong order."], "values": {"formation_energy_eV_per_atom": -0.12, "energy_above_hull_meV_per_atom": 14, "cohesive_energy_eV_per_atom": 4.83, "band_gap_eV": 0.0, "states_at_fermi_level_per_eV_per_atom": 1.14, "unenhanced_sommerfeld_coefficient_mJ_per_K2_per_mol_of_atoms": 2.68, "density_g_per_cm3": 9.8, "volume_Å3_per_atom": 14.7, "magnetic_order": "ferrimagnetic", "kind_of_order_is_decided_in_this_method": true, "net_moment_μB_per_formula_unit": 9.48, "formation_energy_with_spin_orbit_eV_per_atom": -0.12, "band_gap_with_spin_orbit_eV": 0.0, "states_at_fermi_level_with_spin_orbit_per_eV_per_atom": 1.13, "dimensions_of_bonding": 3, "is_polar": false, "nearest_neighbours_Å": {"Fe–Fe": 2.47, "Fe–Sn": 2.93, "Hf–Fe": 2.93}, "neighbours": {"Hf": "12 Fe at 2.93 Å and 4 Sn at 3.06 Å", "Fe": "6 Fe (3 at 2.47 and 3 at 2.53 Å), 3 Hf at 2.93 Å and 3 Sn at 2.93 Å [icosahedron]", "Sn": "12 Fe at 2.93 Å and 4 Hf at 3.06 Å"}, "lowest_mixture_of_other_formulas": [{"formula": "Hf3Fe8Sn", "space_group": "R3m", "share_of_atoms": 0.667, "formation_energy_eV_per_atom": -0.201, "structure_is_from": "Alexandria"}, {"formula": "Fe", "share_of_atoms": 0.222}, {"formula": "Sn", "share_of_atoms": 0.111}], "energy_above_that_mixture_meV_per_atom": 14}, "structure": {"cell": {"a": 7.066}, "sites": [["Hf", "4a", 0, 0, 0], ["Fe", "16e", 0.6266, 0.6266, 0.6266], ["Sn", "4c", 0.25, 0.25, 0.25]], "relaxed_in": "r²SCAN", "before_relaxation": {"source": "a calculated one from the Open Quantum Materials Database", "space_group": "F-43m", "cell": {"a": 6.944}, "sites": [["Hf", "4a", 0, 0, 0], ["Fe", "16e", 0.6252, 0.6252, 0.6252], ["Sn", "4c", 0.25, 0.25, 0.25]]}}, "notes_on_the_results": {"notes": ["The formation energy is relative to hcp Hf, ferromagnetic bcc Fe and grey Sn.", "The relaxed crystal is itself among the listed phases, one from OQMD."]}, "run_times": {"relaxation_and_ground_state": ["The learned potential PET-OMat, first guess at the structure, which DFT may not use (6 atoms): 10 s on 4 vCPUs (AMD EPYC).", "r²SCAN single point, 2 runs (6 atoms, spin-polarised): 14 s (5×5×5 k-mesh) and 20 s (8×8×8 k-mesh, light settings) on 4 vCPUs (AMD EPYC).", "r²SCAN relaxation (6 atoms, 8×8×8 k-mesh, spin-polarised, 11 steps): 36 s on 4 vCPUs (AMD EPYC).", "r²SCAN relaxation, 2 runs (12 atoms, spin-polarised): 15 s (256 k-points, 6 steps) and 22 s (216 k-points, 7 steps) on 16 vCPUs (AMD EPYC).", "r²SCAN single point, 8 runs: from 6 s (6 atoms, 8×8×8 k-mesh, light settings) to 36 s (12 atoms, 256 k-points, spin-polarised, light settings) on 4 vCPUs, summing to 2.8 min.", "r²SCAN single point, 2 runs (12 atoms, spin-polarised): 14 s (256 k-points, light settings) and 14 s (500 k-points) on 16 vCPUs (AMD EPYC).", "r²SCAN single point with band energies (6 atoms, 1,024 k-points, bands at 96 k-points, spin-polarised): 30 s on 4 vCPUs (AMD EPYC).", "r²SCAN single point with density of states (6 atoms, 6×6×6 k-mesh, 12×12×12 k-mesh for the density of states, spin-polarised): 21 s on 4 vCPUs (AMD EPYC).", "r²SCAN+SOC single point with density of states (6 atoms, 6×6×6 k-mesh, 12×12×12 k-mesh for the density of states): 25 s on 16 vCPUs (AMD EPYC).", "Together these used 44 vCPU-minutes."]}}